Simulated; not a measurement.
{"formula": "Ca3Zn4P2", "space_group": "P-62m", "property": "orbital make-up of the electronic states", "method": {"name": "r²SCAN, with Löwdin's projections of the states", "program": "our DFT code", "known_error": "In our tests on 61 crystals, our DFT code and VASP agreed within 0.05 eV on a centre and 1 point on a share nine times in ten, but another choice of orbitals often changes a share by 10 to 60% of itself, and typically moves a centre by 0.1 eV, or by 0.3 for an early metal's d and 0.7 for a metal's p."}, "notes": ["Our DFT code projects the states on free atoms' orbitals, made orthogonal by Löwdin's method, and our own script averages over energy, so counts and shares are approximate.", "A shell's centre is the mean energy of the middle 80% of its filled states, over all its element's atoms, and its marks are the means around their 10% and 90% points. Its count includes its share of the bonds, so a formally empty shell has one too.", "In our tests against measurement (in arXiv:1505.05245 and arXiv:2007.11150), r²SCAN put the d states of Zn and Cd 1.6 to 3.2 eV too high.", "Energies are from the Fermi level, and states are counted down to −17 eV. A shell may have gaps between its marks, so its centre is a mean and needn't be a level. Weight in a distant band can pull a mark far out, and the centre too.", "Densities of states are of both spins, and are converged to about 5%, except beside narrow peaks and in dips. Those at the Fermi level are averaged over about 0.1 eV, so beside a steep edge they take in its tail.", "The empty d shell of Ca is projected on for the shares, and not for the counts.", "The d shell of Ca is wide enough to take in part of the neighbours' states, so its weight at the Fermi level can be too high."], "caution": "Some of these results are doubtful; see the notes after them.", "structure": {"cell": {"a": 6.955, "c": 4.135}, "sites": [["Ca", "3f", 0.4269, 0, 0], ["Zn", "1a", 0, 0, 0], ["Zn", "3g", 0.7674, 0, 0.5], ["P", "2d", "1/3", "2/3", 0.5]], "relaxed_in": "r²SCAN", "starting_structure": "a calculated one from the Open Quantum Materials Database"}, "values": {"filled_shells": {"Zn 3d": {"electrons_per_atom": 10.0, "centre_eV": -7.63, "lower_mark_eV": -8.0, "upper_mark_eV": -7.2}, "P 3p": {"electrons_per_atom": 4.8, "centre_eV": -3.09, "lower_mark_eV": -5.1, "upper_mark_eV": -1.5}}, "states_at_the_fermi_level_per_eV_per_atom": 0.15, "mean_states_per_eV_per_atom_in_ranges_from_the_fermi_level": {"−1.5 to 0 eV": 0.3, "−0.3 to 0 eV": 0.16, "0 to 0.3 eV": 0.15, "0 to 1.5 eV": 0.29}, "shares_at_the_fermi_level_percent": {"Ca 3d": 29, "P 3p": 9, "Zn 3d": 1, "the rest": 61}, "states_at_the_fermi_level_per_eV_per_atom_of_its_element": {"Ca 3d": 0.13, "Zn 3d": 0.005, "P 3p": 0.063}}, "ground_state": {"method": "r²SCAN", "program": "our DFT code", "energy_above_hull_meV_per_atom": 73, "magnetic_order": "none"}, "notes_on_the_results": {"notes": ["Within 1.5 eV of the Fermi level the density of states, per eV and atom and averaged over about 0.1 eV, is highest (0.60) at −1.05 eV. It stays above half of that from −1.38 to −0.78 eV. Within 1.5 eV of the Fermi level it is lowest (0.12) at −0.35 eV.", "The rest of the states lies in shells that aren't named, such as most elements' outer s, or in no orbital, as between the atoms. At the Fermi level it is so large that the named shells are a poor description. Most metals' empty p shells aren't projected on, so their neighbours' counts and shares take in part of that weight."]}, "run_times": {"this_property": ["Our DFT code, r²SCAN single point with density of states, 2 runs (9 atoms, 324 k-points, 1,936-point k-mesh for the density of states): 18 to 25 s each on 16 vCPUs (AMD EPYC).", "Of these, the runs added for the analysis of the shells (methods run: r²SCAN) used 4.8 vCPU-minutes.", "Of these, the runs added for the analysis of the Fermi level (methods run: r²SCAN) used 6.7 vCPU-minutes.", "A calculation may also rest on runs that weren't added for it."]}}